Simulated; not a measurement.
{"formula": "MnCoIrGa", "space_group": "F-43m", "property": "plasma frequency and Fermi velocity", "method": {"name": "r²SCAN", "program": "The DFT code and BoltzTraP2 26.3.1", "known_error": "In our tests on 28 metals, its plasma frequencies missed the measured ones by 13% in the median and were mostly too high, most of all in the magnets Fe and FeSn, at 1.7 and 2.6 times the measured."}, "notes": ["BoltzTraP2 interpolated the bands from 213 irreducible k-points. The sums over the Fermi surface are at 300 K, without spin–orbit coupling, averaged over magnetic domains. The plasma frequency is Drude's, unscreened. All electrons are taken to have one mean free path λ, which isn't calculated. Correlations that make electrons heavier are left out.", "These are the figures of the magnetic order that is given, and can change much with that order.", "The remaining notes are on the crystal's structure and ground state.", "r²SCAN can give a metal moments that are too large, or that the real one lacks, and can choose the wrong order."], "caution": "The crystal's structure or ground state is in some doubt; see the notes after the results.", "values": {"plasma_frequency_eV": 3.98, "rms_fermi_velocity_1e5_m_per_s": 5.24, "resistivity_times_mean_free_path_1e-16_ohm_m2": 16.4}, "structure": {"cell": {"a": 5.945}, "sites": [["Mn", "4a", 0, 0, 0], ["Co", "4c", 0.25, 0.25, 0.25], ["Ir", "4d", 0.75, 0.75, 0.75], ["Ga", "4b", 0.5, 0.5, 0.5]], "relaxed_in": "r²SCAN", "starting_structure": "a calculated one from the Open Quantum Materials Database"}, "ground_state": {"method": "r²SCAN", "program": "dft", "energy_above_hull_meV_per_atom": 0, "magnetic_order": "antiferromagnetic"}, "notes_on_the_results": {"notes": ["On their own k-mesh, these sums have 0.29 states per eV and atom at the Fermi level.", "The remaining notes are on the crystal's structure and ground state.", "In its magnetic order, a distortion strains the crystal by up to 0.5% and shifts atoms by up to 0.03 Å, which is averaged out in the structure that is given."]}, "run_times": {"this_property": ["r²SCAN single point with band energies, 3 runs (8 atoms, 864 k-points, spin-polarised): from 19 s (bands at 98 k-points) to 34 s (bands at 320 k-points) on 16 vCPUs (AMD EPYC), summing to 77 s.", "BoltzTraP2, band interpolation and Boltzmann transport, 2 runs (8 atoms, 8 bands): 4 s (98 irreducible k-points) and 4 s (213 irreducible k-points) on 4 vCPUs (AMD EPYC).", "Together these used 21 vCPU-minutes."]}}